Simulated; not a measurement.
{"formula": "Y3Al3Ge2", "space_group": "Cmcm", "property": "optical response and colour of a metal", "method": {"name": "r²SCAN", "program": "dft", "known_error": "In our tests on 21 metals, its reflectance near 633 nm missed the measured one by 4 percentage points in the median, but by 19 to 28 in copper, TiN and AuAl₂, and in an earlier test by 38 in VN."}, "notes": ["The spectrum is that of independent particles, without local fields or spin–orbit coupling. The free electrons' damping isn't calculated, but taken as 0.1 eV. The transitions between bands are smeared by 0.1 eV, and their lifetimes, which would smooth peaks and dips, are left out.", "A reflectance is a flat surface's at normal incidence, and the colour is that of its mirror reflection in daylight. They and ε are means over polarisations. The film is free-standing and has that mean ε, and the sunlight is AM1.5G. The sphere is far smaller than the wavelength, and a value for a range is a mean over photon energy.", "The lowest plasmon is taken as the first energy at which ε₁ rises through zero with an ε₂ under 2, or under 5 if that zero is sharp. The strongest peak of energy loss can lie far higher. Over 8 eV ε₁ often grazes zero, so the plasmon can be many eV wide, and another zero could have counted. Its energy hasn't been tested against measurement."], "values": {"unscreened_plasma_energy_of_free_electrons_eV": 2.99, "least_unscreened_plasma_energy_over_polarisations_eV": 2.88, "polarisation_of_plasmon_and_onset": "none, as they are those of the mean ε", "lowest_plasmon_eV": 14.69, "interband_onset_eV": null, "reflectance_percent": {"450 nm": 50, "550 nm": 51, "633 nm": 53, "650 nm": 52}, "permittivity_at_633_nm": {"ε1": 5.0, "ε2": 23}, "interband_ε2": {"0.5 eV": 35, "0.75 eV": 30, "1 eV": 28, "1.25 eV": 24, "1.5 eV": 21, "2 eV": 22, "3 eV": 15, "5 eV": 8.4}, "colour_CIELAB": {"L*": 77, "a*": 1, "b*": 1, "C*": 2}, "sunlight_absorbed_by_an_opaque_piece_percent": 47, "daylight_through_a_10_nm_film_percent": 23, "width_of_hyperbolic_range_eV": 0.0, "absorption_of_a_small_sphere_in_water_um2_per_um3": {"400 to 700 nm": 14, "700 to 1350 nm": 5.3}, "mean_interband_ε2_from_800_to_2500_nm": 27}, "structure": {"cell": {"a": 4.068, "b": 11.1, "c": 15.602}, "sites": [["Y", "4c", 0, 0.0816, 0.25], ["Y", "8f", 0, 0.3641, 0.0937], ["Al", "4c", 0, 0.8126, 0.25], ["Al", "8f", 0, 0.074, 0.0573], ["Ge", "8f", 0, 0.3386, 0.6213]], "relaxed_in": "r²SCAN", "starting_structure": "a guess, made by putting other elements into a known structure and scaling its cell"}, "ground_state": {"method": "r²SCAN", "program": "dft", "energy_above_hull_meV_per_atom": 85, "magnetic_order": "none"}, "notes_on_the_results": {"notes": ["The free electrons' plasma energy is 2.99 eV (3.1 along a, 2.9 along b and 3.0 along c). The mean ε₁ first rises through zero at 0.61 eV, but with an ε₂ of 37 that is too damped to count as a plasmon. The lowest zero that is sharp, or has little loss, is the plasmon at 14.69 eV.", "The mean ε₂ of the transitions between bands is already over 1 at 0.3 eV, the lowest energy that is looked at, so no onset is given. A clear window, in which it stays under 1 just above the plasmon, is looked for only where the plasmon lies under 5 eV.", "The absorption of a small sphere of it in water has no strong, clear peak between 0.5 and 5 eV, but rises to 64 μm² per μm³ by 5 eV. The sphere's plasmon needs ε₁ near −3.5 and a small ε₂.", "From 2.94 eV to 3.74 eV, ε₁ is negative for one polarisation and positive for another, and that is the widest of several such stretches. But to count as hyperbolic it has to be larger in size than ε₂ in both, and no such range is 0.05 eV wide. Within that stretch it comes nearest at 3.28 eV, where ε is 2.7 + 13i along a, −2.9 + 13i along b and −0.15 + 15i along c."]}, "run_times": {"this_property": ["r²SCAN single point with independent-particle optics (16 atoms, 192 k-points, 202 bands, k·p interpolation between the k-points): 63 s on 16 vCPUs (AMD EPYC)."]}}